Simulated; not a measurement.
{"formula": "FePd3Sb8", "space_group": "R-3", "property": "orbital make-up of the electronic states", "method": {"name": "r²SCAN, with Löwdin's projections of the states", "program": "our DFT code", "known_error": "In our tests on 61 crystals, our DFT code and VASP agreed within 0.05 eV on a centre and 1 point on a share nine times in ten, but another choice of orbitals often changes a share by 10 to 60% of itself, and typically moves a centre by 0.1 eV, or by 0.3 for an early metal's d and 0.7 for a metal's p."}, "notes": ["Our DFT code projects the states on free atoms' orbitals, made orthogonal by Löwdin's method, and our own script averages over energy, so counts and shares are approximate.", "A shell's centre is the mean energy of the middle 80% of its filled states, over all its element's atoms, and its marks are the means around their 10% and 90% points. Its count includes its share of the bonds, so a formally empty shell has one too.", "Energies are from the Fermi level, and states are counted down to −12 eV, or −17 for Sb 5s and Sb 5p. A shell may have gaps between its marks, so its centre is a mean and needn't be a level. Weight in a distant band can pull a mark far out, and the centre too.", "Densities of states are of both spins, and are converged to about 5%, except beside narrow peaks and in dips. Those at the Fermi level are averaged over about 0.1 eV, so beside a steep edge they take in its tail.", "The rest of the states lies in shells that aren't named, such as most elements' outer s, or in no orbital, as between the atoms. Most metals' empty p shells aren't projected on, so their neighbours' counts and shares take in part of that weight.", "These states are calculated without spin–orbit coupling, which would split Sb 5p.", "The remaining notes are on the crystal's structure and ground state.", "r²SCAN puts the magnetic metals Cr, Fe and Co too low in energy beside many of their compounds, so one that has been made can seem unstable, most of all where that element is among its competing phases.", "r²SCAN can give a metal moments that are too large, or that the real one lacks, and can choose the wrong order."], "structure": {"cell": {"a": 9.199, "c": 11.251}, "sites": [["Fe", "3a", 0, 0, 0], ["Pd", "9e", 0.5, 0, 0], ["Sb", "6c", 0, 0, 0.3738], ["Sb", "18f", 0.0012, 0.247, 0.1224]], "relaxed_in": "r²SCAN", "starting_structure": "a calculated one, made by putting other elements into a structure from the Materials Project or the Crystallography Open Database and relaxing it with the learned potential PET-OMat"}, "values": {"filled_shells": {"Fe 3d": {"electrons_per_atom": 6.7, "centre_eV": -2.62, "lower_mark_eV": -4.1, "upper_mark_eV": -0.7}, "Pd 4d": {"electrons_per_atom": 9.2, "centre_eV": -3.73, "lower_mark_eV": -5.2, "upper_mark_eV": -2.4}, "Sb 5s": {"electrons_per_atom": 1.7, "centre_eV": -9.21, "lower_mark_eV": -11.3, "upper_mark_eV": -4.1}, "Sb 5p": {"electrons_per_atom": 3.3, "centre_eV": -3.01, "lower_mark_eV": -6.5, "upper_mark_eV": -0.7}}, "states_at_the_fermi_level_per_eV_per_atom": 0.28, "mean_states_per_eV_per_atom_in_ranges_from_the_fermi_level": {"−1.5 to 0 eV": 0.57, "−0.3 to 0 eV": 0.35, "0 to 0.3 eV": 0.27, "0 to 1.5 eV": 0.44}, "shares_at_the_fermi_level_percent": {"Sb 5p": 65, "Fe 3d": 15, "Pd 4d": 8, "Sb 5s": 6, "the rest": 6}, "states_at_the_fermi_level_per_eV_per_atom_of_its_element": {"Fe 3d": 0.5, "Pd 4d": 0.09, "Sb 5s": 0.027, "Sb 5p": 0.27}}, "ground_state": {"method": "r²SCAN", "program": "our DFT code", "energy_above_hull_meV_per_atom": 47, "magnetic_order": "antiferromagnetic"}, "notes_on_the_results": {"notes": ["Within 1.5 eV of the Fermi level the density of states, per eV and atom and averaged over about 0.1 eV, is highest (0.71) at −0.65 eV. Within 1.5 eV of the Fermi level it is lowest (0.24) at +0.10 eV."]}, "run_times": {"this_property": ["Our DFT code, r²SCAN single point with density of states, with its SCF unconverged (24 atoms, 96 k-points, 490-point k-mesh for the density of states, spin-polarised): 7.7 min on 16 vCPUs (AMD EPYC).", "Our DFT code, r²SCAN single point with density of states (24 atoms, 96 k-points, 490-point k-mesh for the density of states, spin-polarised): 15 min on 32 vCPUs (AMD EPYC).", "Together these used 10 vCPU-hours."]}}